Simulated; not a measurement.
{"formula": "Zr4ZnGa", "space_group": "P4/mcc", "property": "Bader charges", "method": {"name": "r²SCAN, with Bader's analysis of the density", "program": "our DFT code", "known_error": "In our tests on over 100 crystals, our DFT code's and VASP's mean charges of an element differed by 0.01 e in the median, and by about 0.3 e at most, in perchlorates, where our DFT code's match a calculation with all the electrons."}, "notes": ["A Bader charge is not an oxidation state: in a salt it's usually smaller, and in an alloy it also counts how the atoms share the space.", "Our own script averages the atoms' charges, and gives any maximum of the density on a bond between two like atoms of a non-metal or metalloid to those atoms.", "Electrons between the atoms, as in an electride, count as an atom's unless the density has a maximum there."], "values": {"mean_charges_e": {"Zr": 0.71, "Zn": -1.31, "Ga": -1.46}, "mean_basin_volumes_Å3": {"Zr": 19.6, "Zn": 20.8, "Ga": 21.7}, "electrons_outside_the_atoms_per_formula_unit": 0.08}, "structure": {"cell": {"a": 6.829, "c": 5.204}, "sites": [["Zr", "8m", 0.1532, 0.3485, 0], ["Zn", "2a", 0, 0, 0.25], ["Ga", "2c", 0.5, 0.5, 0.25]], "relaxed_in": "r²SCAN", "starting_structure": "a calculated one from the Alexandria database"}, "ground_state": {"method": "r²SCAN", "program": "our DFT code", "energy_above_hull_meV_per_atom": 20, "magnetic_order": "none"}, "notes_on_the_results": {"notes": ["The density has maxima away from the nuclei, whose 0.08 electrons per formula unit belong to no atom."]}, "run_times": {"this_property": ["Our DFT code, r²SCAN single point with Bader charges (12 atoms, 350 k-points): 45 s on 4 vCPUs (AMD EPYC)."]}}